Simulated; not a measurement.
{"formula": "CsRb(O2)2", "space_group": "C2/m", "property": "a calculation that gave no result", "of": {"calculation": "a calculation of field gradients", "settings": {"element": "Rb", "spin_orbit": false}}, "method": {"name": "a calculation of field gradients, for the crystal as relaxed in r²SCAN", "program": "dft"}, "notes": ["The remaining notes are on the crystal's structure and ground state.", "Where the moments lie on non-metals, the gap in r²SCAN can be far narrower than a hybrid functional's.", "r²SCAN can choose the wrong magnetic order, or give one to a crystal that really has none."], "caution": "The crystal's structure or ground state is in some doubt; see the notes after the results.", "structure": {"cell": {"a": 8.205, "b": 4.451, "c": 8.262, "beta": 121.33}, "sites": [["Cs", "2a", 0, 0, 0], ["Rb", "2d", 0, 0.5, 0.5], ["O", "4i", 0.1918, 0, 0.7774], ["O", "4i", 0.2864, 0, 0.6866]], "relaxed_in": "r²SCAN", "starting_structure": "a calculated one from the Alexandria database"}, "ground_state": {"method": "r²SCAN", "program": "dft", "energy_above_hull_meV_per_atom": 2, "magnetic_order": "ferromagnetic"}, "notes_on_the_results": {"notes": ["The electrons settled in another state when they were calculated again.", "The remaining notes are on the crystal's structure and ground state.", "The gap depends on the magnetic order: on the k-points of the final runs in r²SCAN, an order with opposed spins at +2.6 meV per O has a gap about 0.3 eV wider than the given order's."]}, "run_times": {"this_calculation": ["r²SCAN single point with electric field gradients, 2 runs (6 atoms, 400 k-points, spin-polarised): 22 to 28 s each on 16 vCPUs (Intel Xeon)."]}}